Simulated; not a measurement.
{"film": "amorphous MgSiO₃", "guest": "Ga", "method": "Plane-wave PAW DFT in our DFT code, at Γ, in fixed periodic cells with one added atom of the guest. Many starts were proposed by a learned potential, and r²SCAN found every structure here, with a cutoff of 330 eV, coarse grids and a held total spin. Energies are single points at those structures, with a free spin and the program's search for lower electronic states, in r²SCAN, r²SCAN+rVV10 and PBEsol at 570 eV, and in HSE06 and DD-PBE0 at 510 eV. (The cutoffs are smooth, and the program's warnings quote their upper ends, 10% higher.) Another method may prefer another site, spin or path than r²SCAN's. DD-PBE0 is PBE0 with 1/ε∞ of exact exchange, here 0.4. A full shell with a wide gap was tested for a magnetic state only in r²SCAN. There is no spin–orbit coupling, and no thermal or zero-point term. A cell's highest filled and lowest empty Kohn–Sham levels are given where they lie at the guest, shifted for its images, which can put them outside the gap.", "cells": "The film is modelled by 5 periodic cells, with no surface, which were chosen from 8 for a low energy and a wide gap. They were quenched from the melt, with springs to keep hot anions from pairing: 5 by the learned potential NEP89, under 1 GPa, at a median of about 9 K/ps. The learned potential PET-MAD-S 1.6 then annealed each briefly and kept whichever of 210 or more local disturbances lowered it, and r²SCAN+rVV10 relaxed it to zero stress. This record uses 2 of them.", "check_against_measurements": "We found no measured energy of solution or charge level to check these against. Ten ions' bonds in silica, two silicate glasses and As₂Se₃ were a mean of 3.7% from those in X-ray absorption, and mostly too long, which missed our mark of 3%. The measured ions have compensating charges nearby, which these lack, and six are in a glass of another composition.", "known_errors": "Cells scatter by a median 0.14 eV, and in 10 trials another seed's first search moved the stablest energy by a mean of 0.15 eV (each about 6% of a typical one), and at worst by 0.65 eV. In cells four times as large, 9 energies at charge +1 moved by a mean of 0.02 eV (about 1%), 16 at +2 by 0.10 eV (2%), and 10 at higher charges by 0.25 eV (5%), and at worst by 0.53 eV. About a tenth of charged sites have a potential that is centred away from the guest, and can be further off. VASP's r²SCAN, at the same structures, differed from 21 energies of solution by a mean of 0.04 eV (1.5%). A search twice as hard found a site over 0.1 eV lower for 16 of 81 charges, and ended that much higher for 3. Real films have rarer and deeper sites, and other defects, than a few small cells do, and their density may differ.", "film_alone": {"atoms_in_a_cell": {"Mg": 22, "O": 66, "Si": 22}, "density_g_per_cm3": 2.81, "r²SCAN_permittivity_at_Γ_as_a_median_of_three_cells": {"static": 7.14, "optical": 2.53}, "gap_at_Γ_eV": {"r²SCAN": 4.49, "r²SCAN+rVV10": 4.39, "PBEsol": 3.8, "HSE06": 5.57, "DD-PBE0": 7.84}}, "definitions": "An energy of solution is that of moving one atom from its own crystal (orthorhombic (α) Ga, relaxed in each semilocal method on a dense mesh), or from the vacuum, to the lowest site found in a cell. Any electrons go to or from the middle of that method's gap. A real contact sets another Fermi level, and each eV higher adds the charge × 1 eV, so a negative energy needn't mean that the metal dissolves. A charge is the whole cell's, and needn't be the guest's oxidation state. Its images are corrected by Kumagai and Oba's scheme. Charges from 0 to +3 were tried. A learned potential relaxed over 100 starts in a cell, in its voids and its bonds, and at each charge r²SCAN relaxed the lowest few and some others. In cell 1 r²SCAN also started from low sites found there for Cu, Mn and Ir. In cell 2 r²SCAN also started from low sites found there for Al and Zn. The guest replaces no atom, so a slow reaction with the film could end lower. A charge has values only if r²SCAN leaves no loose electron, hole or spin in the film in at least half of the cells, though the film's own bonds may take up or give a pair of electrons. A level under 0 or over the gap lies in a band. Two of the film's atoms count as bonded up to 0.33 Å over their covalent radii's sum, unless both are Si, Ge, B or P and they share two or more N, O or C neighbours. A bond is listed as broken or made only if their distance also changes by over 0.5 Å, and a metal's contacts with metals, Si or Ge aren't listed.", "stablest_charge_at_mid-gap": {"r²SCAN": "+1", "r²SCAN+rVV10": "+1", "PBEsol": "+1", "HSE06": "+3", "DD-PBE0": "+3"}, "its_mean_energy_of_solution_eV": {"from_the_free_atom": {"r²SCAN": -2.55, "r²SCAN+rVV10": -2.92, "PBEsol": -2.93, "HSE06": -2.86, "DD-PBE0": -3.69}}, "references'_moments_μB": {"the_free_atom": 1.0}, "mean_charge_levels_over_the_valence_edge_eV": {"r²SCAN": {"+3/+1": 2.06, "+1/0": 3.75}, "r²SCAN+rVV10": {"+3/+1": 2.04, "+1/0": 3.72}, "PBEsol": {"+3/+1": 1.75, "+1/0": 3.57}, "HSE06": {"+3/+1": 2.94, "+1/0": 4.65}, "DD-PBE0": {"+3/+1": 4.37, "+1/0": 5.99}}, "methods_agree_on": {"the_stablest_charge": false, "the_sign_from_its_crystal": true, "the_sign_from_the_free_atom": true}, "by_charge": {"0": {"mean_from_its_crystal_eV": {"r²SCAN": 1.79, "r²SCAN+rVV10": 1.63, "PBEsol": 1.8}, "mean_from_the_free_atom_eV": {"r²SCAN": -1.05, "r²SCAN+rVV10": -1.4, "PBEsol": -1.26, "HSE06": -0.69, "DD-PBE0": -0.72}, "r²SCAN_lowest_sites": {"cell 1": {"from_its_crystal_eV": 1.95, "film's_bonds_changed": {"broken": {"Mg–O": 1}, "made": {"Mg–O": 2}}, "neighbours_Å": "O 2.19, Mg 2.84, Mg 2.94", "guest's_Bader_charge_e": 0.07, "cell's_moment_μB": 1.0, "guest's_Hirshfeld_moment_μB": 0.47, "highest_filled_level": {"over_the_film's_valence_edge_eV": 2.97, "share_on_the_guest": 0.48}, "lowest_empty_level": {"over_the_film's_valence_edge_eV": 4.49, "share_on_the_guest": 0.41}, "atoms_within_3.6_Å_of_the_guest_xyz": "O 2.00 0.89 0.14; O -1.25 -0.17 -2.37; O 1.09 -0.17 2.58; Mg -1.05 2.63 -0.28; Mg 0.49 -2.03 2.07; O -1.59 -2.05 1.74; O 0.43 2.93 0.99; Si 1.95 2.40 0.83; O 0.98 -3.03 -1.26; Mg -2.78 -0.53 1.94; Mg 3.29 -0.07 -1.04; O -1.40 0.55 3.14"}, "cell 2": {"from_its_crystal_eV": 1.63, "film's_bonds_changed": "none", "neighbours_Å": "O 2.19, Mg 2.90", "guest's_Bader_charge_e": 0.11, "cell's_moment_μB": 1.0, "guest's_Hirshfeld_moment_μB": 0.48, "highest_filled_level": {"over_the_film's_valence_edge_eV": 3.19, "share_on_the_guest": 0.49}, "atoms_within_3.6_Å_of_the_guest_xyz": "O 1.52 -0.11 1.58; O -0.58 -1.57 2.07; Si 1.02 -1.48 2.22; Mg 0.81 -2.72 -0.57; O -0.29 -0.20 -2.99; O -1.90 1.36 2.19; O 1.35 1.70 -2.37; O 1.66 -2.74 1.32; Mg 1.95 1.67 2.35; O 0.32 2.99 1.79; O 1.30 -2.27 -2.35; Mg -2.49 -1.59 1.93; Si 0.07 1.36 -3.33"}}}, "+1": {"mean_from_the_free_atom_eV": {"r²SCAN": -2.55, "r²SCAN+rVV10": -2.92, "PBEsol": -2.93, "HSE06": -2.56, "DD-PBE0": -2.79}, "r²SCAN_lowest_sites": {"cell 1": {"from_its_crystal_eV": 0.37, "charge_correction_in_that_eV": 0.26, "film's_bonds_changed": {"broken": {"Mg–O": 1}, "made": {"Mg–O": 1}}, "neighbours_Å": "O 2.14, O 2.20", "guest's_Bader_charge_e": 0.77, "cell's_moment_μB": 0, "highest_filled_level": {"over_the_film's_valence_edge_eV": 0.61, "share_on_the_guest": 0.49}, "atoms_within_3.6_Å_of_the_guest_xyz": "O 1.92 0.93 -0.09; O 0.96 -1.96 0.31; O 1.03 -0.16 2.35; Mg 0.26 -2.00 2.07; O -1.44 -0.18 -2.56; O 0.26 2.94 0.61; O -1.40 0.74 2.57; Si 1.80 2.44 0.59; O -1.76 -2.04 1.69; Si 0.00 0.52 3.39; Mg 3.21 0.01 -1.29; Mg 2.95 0.30 1.82; Mg -2.90 -0.51 1.97; Si 1.91 -2.99 -0.44"}, "cell 2": {"charge_correction_in_that_eV": 0.14, "film's_bonds_changed": {"broken": {"Mg–O": 9}, "made": {"Mg–O": 10}}, "neighbours_Å": "O 1.95", "guest's_Bader_charge_e": 0.8, "cell's_moment_μB": 0, "highest_filled_level": {"over_the_film's_valence_edge_eV": -0.02, "share_on_the_guest": 0.5}, "atoms_within_3.6_Å_of_the_guest_xyz": "O -0.64 -0.01 1.84; O 2.29 -1.56 -0.30; O 2.19 1.75 -0.63; Si -1.63 -1.25 2.23; O -1.09 -2.56 1.35; O -1.48 -2.00 -1.85; O -1.42 1.83 -2.19; Si 1.47 2.86 0.32; O 1.15 2.40 1.82; O 1.39 -1.28 -2.66; O 0.02 3.24 -0.44; Mg -0.68 1.85 2.71; Mg -2.60 -2.33 -0.20; Si 2.79 -1.27 -1.83; O -3.06 -1.09 1.48"}}}, "+2": {"mean_from_its_crystal_eV": {"r²SCAN": 0.62, "r²SCAN+rVV10": 0.4, "PBEsol": 0.53}, "mean_from_the_free_atom_eV": {"r²SCAN": -2.22, "r²SCAN+rVV10": -2.64, "PBEsol": -2.53, "HSE06": -2.46, "DD-PBE0": -2.97}, "r²SCAN_lowest_sites": {"cell 1": {"from_its_crystal_eV": 1.45, "charge_correction_in_that_eV": 0.98, "film's_bonds_changed": {"broken": {"Mg–O": 3}, "made": {"Mg–O": 2}}, "neighbours_Å": "O 1.93, O 1.97, O 2.00", "guest's_Bader_charge_e": 1.37, "cell's_moment_μB": 1.0, "guest's_Hirshfeld_moment_μB": 0.53, "highest_filled_level": {"over_the_film's_valence_edge_eV": 0.39, "share_on_the_guest": 0.49}, "lowest_empty_level": {"over_the_film's_valence_edge_eV": 2.01, "share_on_the_guest": 0.46}}, "cell 2": {"charge_correction_in_that_eV": 0.5, "film's_bonds_changed": {"broken": {"Mg–O": 22, "Si–O": 1}, "made": {"Mg–O": 20, "Si–O": 1}}, "neighbours_Å": "O 1.88, O 1.90, O 1.92", "guest's_Bader_charge_e": 1.37, "cell's_moment_μB": 1.0, "guest's_Hirshfeld_moment_μB": 0.54, "highest_filled_level": {"over_the_film's_valence_edge_eV": 0.93, "share_on_the_guest": 0.51}, "lowest_empty_level": {"over_the_film's_valence_edge_eV": 2.62, "share_on_the_guest": 0.43}, "atoms_within_3.6_Å_of_the_guest_xyz": "O -0.34 0.63 1.74; O -0.56 1.37 -1.18; O -1.31 -1.31 -0.49; Si 1.06 0.50 2.60; O -0.16 -0.86 -2.84; Mg -2.28 -0.15 -1.95; O 1.61 -1.05 2.48; Si -1.54 -2.75 0.26; Si 0.37 2.50 -1.91; O 2.45 -0.12 -2.25; Si 1.19 0.02 -3.22; O 2.18 1.61 2.25; O -2.09 -2.34 1.74; O 1.78 2.91 -1.12"}}}, "+3": {"mean_from_its_crystal_eV": {"r²SCAN": 0.67, "r²SCAN+rVV10": 0.41, "PBEsol": 0.42}, "mean_from_the_free_atom_eV": {"r²SCAN": -2.17, "r²SCAN+rVV10": -2.62, "PBEsol": -2.64, "HSE06": -2.86, "DD-PBE0": -3.69}, "r²SCAN_lowest_sites": {"cell 1": {"charge_correction_in_that_eV": 2.1, "film's_bonds_changed": {"broken": {"Mg–O": 6}, "made": {"Mg–O": 7}}, "neighbours_Å": "O 1.84, O 1.87, O 1.93, O 1.94, O 2.19", "guest's_Bader_charge_e": 1.99, "cell's_moment_μB": 0, "atoms_within_3.6_Å_of_the_guest_xyz": "O 0.43 0.11 -1.79; O 1.23 -0.71 1.22; O 0.83 1.71 0.30; O -1.92 -0.03 -0.30; O -0.77 -2.00 0.45; Si -0.40 2.47 1.07; Si -2.25 -1.64 -0.21; O -0.84 1.45 2.24; Mg -0.45 2.07 -2.07; O -1.44 2.62 -0.24; Mg -0.35 -0.59 2.95; Si 1.46 -0.90 -2.54; Si 2.61 -0.04 1.89; Mg 2.21 -2.42 0.40; O 2.04 -2.09 -1.63; Mg -3.21 1.44 -0.30; O -2.10 -2.33 -1.67; Mg 2.73 2.30 -0.15"}, "cell 2": {"from_its_crystal_eV": -0.32, "charge_correction_in_that_eV": 1.1, "film's_bonds_changed": {"broken": {"Mg–O": 17, "Si–O": 2}, "made": {"Mg–O": 18, "Si–O": 2}}, "neighbours_Å": "O 1.81, O 1.84, O 1.87, O 1.92", "guest's_Bader_charge_e": 1.99, "cell's_moment_μB": 0, "atoms_within_3.6_Å_of_the_guest_xyz": "O 0.27 -1.79 0.10; O -0.92 1.14 -1.12; O 1.38 1.26 0.06; O -1.10 -0.04 1.57; Mg -0.41 -1.93 2.06; O 1.01 -0.14 -2.81; O -1.11 -1.47 -2.37; Si -1.73 2.41 -0.51; O 2.37 -0.22 1.85; Si 2.67 1.15 1.03; Mg 1.07 2.53 -1.46; Si -1.90 1.22 2.21; Mg -1.34 -2.77 -0.71; O -2.33 2.19 0.98; O -3.06 -1.49 -1.03"}}}}, "doubts": ["Some of these results are doubtful; see the notes after them."], "notes_on_the_results": {"doubts": ["At charge +1 in cell 2, the film ends 0.36 eV lower in r²SCAN once the guest is taken out again, and that gain isn't counted."]}, "run_times": ["the guest's starting places, by geometry alone, 2 runs: 8 to 9 s each on 4 vCPUs (AMD EPYC 9755).", "relaxations with a learned potential, and not DFT, 16 runs (111 atoms): 5 to 45 s each on one shared H100.", "relaxations at each charge, in r²SCAN at the searches' cutoff, in our DFT code, 2 runs (111 atoms): 77 to 83 s each on one H100.", "relaxations at each charge, in r²SCAN at the searches' cutoff, in our DFT code, 9 runs (111 atoms): 115 to 587 s each on 4 vCPUs (AMD EPYC 9755).", "single points in r²SCAN, then r²SCAN+rVV10, then PBEsol, with the search for lower states, in our DFT code, 10 runs (110 to 111 atoms): 44 to 252 s each on 8 vCPUs (AMD EPYC, AMD EPYC 9755).", "single points in HSE06, then DD-PBE0, with the search for lower states, in our DFT code, 2 runs (110 atoms): 12 s each on one H200.", "relaxations of the film with the guest taken out, in r²SCAN at the searches' cutoff, in our DFT code, 5 runs (110 atoms): 100 to 508 s each on 4 vCPUs (AMD EPYC 9755).", "single points in r²SCAN, with the search for lower states, in our DFT code, 5 runs (110 atoms): 50 to 182 s each on 8 vCPUs (AMD EPYC 9755).", "single points in HSE06, then DD-PBE0, with the search for lower states, in our DFT code, 6 runs (111 atoms): 15 to 41 s each on one H100.", "single points in HSE06, then DD-PBE0, with the search for lower states, in our DFT code, 2 runs (111 atoms): 184 to 470 s each on 16 vCPUs (Intel Xeon 6975P-C).", "the free atom in r²SCAN, in our DFT code (1 atoms): 166 s on 8 vCPUs (AMD EPYC).", "the free atom in r²SCAN+rVV10, in our DFT code (1 atoms): 173 s on 8 vCPUs (AMD EPYC).", "the free atom in PBEsol, in our DFT code (1 atoms): 154 s on 8 vCPUs (AMD EPYC).", "the free atom in HSE06, in our DFT code (1 atoms): 164 s on 8 vCPUs (AMD EPYC).", "the free atom in DD-PBE0, in our DFT code (1 atoms): 355 s on 8 vCPUs (AMD EPYC 9755).", "the guest's own crystal, relaxed in r²SCAN, in our DFT code (4 atoms): 36 s on 8 vCPUs (AMD EPYC).", "the guest's own crystal, relaxed in r²SCAN+rVV10, in our DFT code (4 atoms): 31 s on 8 vCPUs (AMD EPYC).", "the guest's own crystal, relaxed in PBEsol, in our DFT code (4 atoms): 22 s on 8 vCPUs (AMD EPYC)."]}